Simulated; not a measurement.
{"formula": "Fe2MnGa", "space_group": "Fm-3m", "property": "relaxed structure and ground state", "method": {"name": "OFR2", "program": "VASP 6.6.1", "in_general": "The crystal is relaxed with density functional theory in VASP, a plane-wave PAW code, using OFR2, a meta-GGA functional that takes the density's Laplacian in place of the orbitals' kinetic energy, with spin. DFT starts from a learned potential's guess (PET-MAD or PET-OMat) where that lies near the starting structure, and from the starting structure too where the guess goes far. A few collinear magnetic orders are tried wherever a moment survives, and the relaxation keeps the starting symmetry unless such an order lowers it. All this is at 0 K, for perfectly ordered crystals, without zero-point energy, spin–orbit coupling, a Hubbard U or long-range dispersion forces. VASP gives the energies, forces and stresses, and our own optimiser moves the atoms and the cell, with the stress corrected for the finite cutoff. In our tests 14 of 17 magnets with up to four atoms gave a result, for 4 to 38 core-hours each, and most larger ones hadn't after three hours on 16 CPUs. Its stress missed its energy's slope by enough to move the volumes of elemental H, Mn and Fe by 4 to 5%, and its forces on Zr were noisy by up to 0.08 eV/Å. Two elements that it doesn't take here converged in it to energies that seem too low by over 0.1 eV per atom, and a compound could do the same.", "caveats": ["In our tests this functional took one or more elements, which it isn't run on, to energies that seem too low by over 0.1 eV per atom. A compound could do the same."]}, "caution": "Some of these results are doubtful; see the notes after them.", "values": {"volume_Å3_per_atom": 11.08, "density_g_per_cm3": 8.86, "formation_energy_eV_per_atom": -0.072, "band_gap_eV": 0.0, "magnetic_order": "antiferromagnetic", "net_spin_moment_μB_per_formula_unit": 0.0, "largest_atomic_spin_moment_μB": 2.19}, "structure": {"cell": {"a": 5.617}, "sites": [["Fe", "8c", 0.25, 0.25, 0.25], ["Mn", "4a", 0, 0, 0], ["Ga", "4b", 0.5, 0.5, 0.5]], "relaxed_in": "OFR2", "starting_structure": "a calculated one from the Materials Project", "before_relaxation": {"space_group": "Fm-3m", "cell": {"a": 5.693}, "sites": [["Fe", "8c", 0.25, 0.25, 0.25], ["Mn", "4a", 0, 0, 0], ["Ga", "4b", 0.5, 0.5, 0.5]]}}, "notes_on_the_results": {"notes": ["Relaxed Fe₂MnGa: space group Fm-3m, 4 atoms in the primitive cell, 11.08 Å³ per atom, 8.86 g/cm³", "Neighbours: Fe has 4 Ga at 2.43 Å, 4 Mn at 2.43 Å and 6 Fe at 2.81 Å. Mn has 8 Fe at 2.43 Å and 6 Ga at 2.81 Å. Ga has 8 Fe at 2.43 Å and 6 Mn at 2.81 Å. The shortest Mn–Mn distance is 3.97 Å and Ga–Ga 3.97 Å.", "Formation energy: −0.072 eV per atom, from ferromagnetic bcc Fe (space group Im-3m), antiferromagnetic γ-Mn (space group I4/mmm, not its usual form) and α-Ga (space group Cmce).", "Magnetism: antiferromagnetic, with no net moment. Spins are opposed in half of the Mn–Mn pairs at 3.97 Å and in all at 5.62 Å. The spins form alternating (111) layers, 3.2 Å apart. The moments within atomic spheres, whose radii are about 0.4 of each atom's shortest bond and so grow with it, are Fe ±0.26, Mn ±2.19 μB.", "This is the lowest state found from 13 collinear starts. On the structure relaxed from parallel spins, rougher runs with fewer k-points give the states these energies in meV per Mn, by the share of Mn–Mn pairs that are opposed: 2/3 at 3.97 Å, −30; this order (half at 3.97 Å), −30; parallel, 0; no moments, +910. With each relaxed and with the full k-points, this state lies 28 meV per Mn below the state whose large Mn spins are parallel. The order that is lowest in the list has no final run to set against this one, so the pattern of the opposed spins is in doubt.", "Band gap (OFR2): none, so it is a metal. The density of states at the Fermi level, averaged over about 0.1 eV, is 0.30 per eV per atom."], "on_the_method": {"caveats": ["The order that is lowest in the list has no final run to set against this one, so the pattern of the opposed spins is in doubt."]}}, "run_times": {"this_calculation": ["The learned potential PET-OMat, first guess at the structure, which DFT may not use (4 atoms): 9 s on 4 vCPUs (AMD EPYC).", "VASP, OFR2 single point, 14 runs (light settings): from 38 s (4 atoms, 8×8×8 k-mesh) to 8.6 min (8 atoms, 256 k-points, spin-polarised) on 4 vCPUs, summing to 51 min.", "VASP, OFR2 single point, 2 runs (8 atoms, spin-polarised): 6.5 min (256 k-points, light settings) and 41 min (1,372 k-points) on 16 vCPUs (AMD EPYC).", "The learned potential PET-OMat, finite-difference Hessian to precondition DFT's relaxation, 6 runs: from 7 s to 14 s (both of those: 4 atoms) on 4 vCPUs (AMD EPYC), summing to 62 s.", "VASP, OFR2 relaxation, 4 runs (4 atoms, spin-polarised): from 6.8 min (432 k-points, 3 steps) to 1.7 h (14×14×14 k-mesh, 16 steps) on 16 vCPUs, summing to 2.4 h.", "VASP, OFR2 relaxation (8 atoms, 1,372 k-points, spin-polarised, 6 steps): 49 min on 32 vCPUs (AMD EPYC).", "VASP, OFR2 relaxation, unconverged (4 atoms, 14×14×14 k-mesh, spin-polarised, 26 steps): 37 min on 16 vCPUs (AMD EPYC).", "VASP, OFR2 relaxation, with its SCF unconverged (4 atoms, 14×14×14 k-mesh, spin-polarised): 77 min on 16 vCPUs (AMD EPYC).", "VASP, check of an input that wasn't run, unfinished: 2 s on 16 vCPUs (AMD EPYC).", "VASP, OFR2 single point with band energies (8 atoms, 1,372 k-points, bands at 676 k-points, spin-polarised): 28 min on 32 vCPUs (AMD EPYC).", "Together these used 126 vCPU-hours."]}}